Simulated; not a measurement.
{"formula": "LiGaSi", "space_group": "F-43m", "property": "spin–orbit splittings at the band edges", "method": {"name": "r²SCAN with spin–orbit coupling", "program": "dft", "known_error": "In our tests on 11 semiconductors with no atom heavier than tellurium, r²SCAN's split-off energies were typically 5% under the measured ones (in Carrier and Wei, arXiv:cond-mat/0403409), while its gaps are usually too narrow, and its spin splittings have had only one test against measurement (Sakano et al., arXiv:1205.3005)."}, "notes": ["The bands, and so the gap, were made self-consistent with spin–orbit coupling, with no atom moved.", "The remaining notes are on the crystal's structure and ground state.", "A real form can lie above another if it is made at high pressure or temperature. DFT can also misrank two forms, as r²SCAN puts rutile above anatase, and hcp Co above bcc."], "caution": "The crystal's structure or ground state is in some doubt; see the notes after the results.", "structure": {"cell": {"a": 5.828}, "sites": [["Li", "4a", 0, 0, 0], ["Ga", "4c", 0.25, 0.25, 0.25], ["Si", "4b", 0.5, 0.5, 0.5]], "relaxed_in": "r²SCAN", "starting_structure": "a calculated one from the Materials Project"}, "values": {"r²SCAN_gap_without_the_coupling_eV": 0.32, "r²SCAN_gap_with_the_coupling_eV": 0.29, "valence_top_at": "Γ", "conduction_bottom_at": "X", "valence_split_off_energy_eV": 0.08, "valence_spin_splitting_meV": 0, "conduction_spin_splitting_meV": 0, "conduction_spin_splitting_coefficient_α_eV_Å": "under 0.05"}, "ground_state": {"method": "r²SCAN", "program": "dft", "energy_above_hull_meV_per_atom": 44, "magnetic_order": "none"}, "notes_on_the_results": {"notes": ["Without the coupling, the valence edge at Γ is a threefold level. With it, the edge there is fourfold, counting spins, and a twofold level lies 80 meV lower, which is the split-off energy.", "Without the coupling, the conduction edge isn't a threefold level that lies clear of the other bands, so it gets no split-off energy.", "Spins at the valence edge: the band's two branches lie within 1 meV of each other. At Γ the level is fourfold, or nearly, so no one linear coefficient describes it.", "Spins at the conduction edge: the band's two branches lie within 1 meV of each other. Near X they have no splitting that is linear in k, or one with a coefficient under 0.05 eV Å. The fit gives about 0.011, which is too small to be resolved here.", "The remaining notes are on the crystal's structure and ground state.", "Another structure of this formula, one built by analogy with a form of LiGaGe, in space group P6_3mc, lies 37 meV per atom below the crystal.", "In r²SCAN, a gap as narrow as this crystal's is often half the real one, or less."]}, "run_times": {"this_property": ["r²SCAN+SOC single point with band energies (3 atoms, 7×7×7 k-mesh, with a search for the band edges over many further k-points): 6 s on 4 vCPUs (AMD EPYC)."]}}